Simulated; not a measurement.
{"formula": "LaAu9Bi2", "space_group": "R-3m", "property": "plasma frequency and Fermi velocity", "method": {"name": "r²SCAN", "program": "The DFT code and BoltzTraP2 26.3.1", "known_error": "In our tests on 28 metals, its plasma frequencies missed the measured ones by 13% in the median and were mostly too high, most of all in the magnets Fe and FeSn, at 1.7 and 2.6 times the measured."}, "notes": ["BoltzTraP2 interpolated the bands from 663 irreducible k-points. The sums over the Fermi surface are at 300 K, without spin–orbit coupling. The plasma frequency is Drude's, unscreened. All electrons are taken to have one mean free path λ, which isn't calculated. Correlations that make electrons heavier are left out."], "values": {"plasma_frequency_eV": 3.09, "rms_fermi_velocity_1e5_m_per_s": 4.59, "resistivity_times_mean_free_path_1e-16_ohm_m2": 25.3, "lowest_plasma_frequency_eV": 2.77, "highest_plasma_frequency_eV": 3.24, "resistivity_times_mean_free_path_along_best_axis_1e-16_ohm_m2": 23.4, "resistivity_times_mean_free_path_along_worst_axis_1e-16_ohm_m2": 30.2}, "structure": {"cell": {"a": 5.618, "c": 28.07}, "sites": [["La", "3a", 0, 0, 0], ["Au", "3b", 0, 0, 0.5], ["Au", "6c", 0, 0, 0.333], ["Au", "18h", 0.1657, 0.8343, 0.2505], ["Bi", "6c", 0, 0, 0.1449]], "relaxed_in": "r²SCAN", "starting_structure": "a calculated one from the Alexandria database"}, "ground_state": {"method": "r²SCAN", "program": "dft", "energy_above_hull_meV_per_atom": 36, "magnetic_order": "none"}, "notes_on_the_results": {"notes": ["The plasma frequency is 3.24 eV in the ab plane and 2.77 along c, with a root mean square of 3.09. On their own k-mesh, these sums have 0.37 states per eV and atom at the Fermi level.", "The resistivity times λ is 23.4 × 10⁻¹⁶ Ω m² in the ab plane and 30.2 along c, with a harmonic mean of 25.3."]}, "run_times": {"this_property": ["r²SCAN single point with band energies (12 atoms, 196 k-points, bands at 42 k-points): 31 s on 4 vCPUs (Intel Xeon).", "r²SCAN single point with band energies, 6 runs (12 atoms, 196 k-points): from 11 s (bands at 98 k-points) to 34 s (bands at 320 k-points) on 16 vCPUs (AMD EPYC), summing to 2.6 min.", "BoltzTraP2, band interpolation and Boltzmann transport, 4 runs (12 atoms, 5 bands): from 3 s (42 irreducible k-points) to 6 s (663 irreducible k-points) on 4 vCPUs (AMD EPYC), summing to 16 s.", "Together these used 45 vCPU-minutes."]}}